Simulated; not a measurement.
{"formula": "Zr6NiSb2", "space_group": "P-62m", "property": "relaxed structure and formation energy", "method": {"name": "r²SCAN", "program": "dft", "known_error": "On compounds other than oxides and halides in our tests, it missed measured formation enthalpies by 0.06 eV per atom and volumes by 1.6% on average. Its competing phases and elements may have used any of our builds. Put on one zero, their energies agreed within 0.13 meV per atom in nine of ten, but about one magnetic run in fifty ended in another state."}, "notes": ["A learned potential took the relaxation's first steps, and DFT finished it. No distortion of lower symmetry was looked for, except any that an order of spins or orbitals brings, so the crystal may be unstable against one.", "The values with spin–orbit coupling rest on a further run, with no atom moved. All the others leave it out.", "The hull is built from a list of measured and predicted phases of these elements, in the same method. Most of those were relaxed by a learned potential and then loosely by DFT, which in a few left the potential's cell as it was.", "In our tests the cohesive energies of 22 transition metals missed by 0.4 eV per atom on average, and a compound carries its elements' errors in proportion.", "The states at the Fermi level are averaged over about 0.1 eV.", "A label such as Zr1 counts that element's sites, in the structure's order.", "The formation energy is relative to ω-Zr (lower in r²SCAN than its usual form), ferromagnetic fcc Ni and rhombohedral Sb.", "Our list of phases has no other structure of this formula, so none was compared.", "The relaxed crystal is itself among the listed phases, one from the Materials Project."], "values": {"formation_energy_eV_per_atom": -0.652, "energy_above_hull_meV_per_atom": 0, "cohesive_energy_eV_per_atom": 5.53, "band_gap_eV": 0.0, "states_at_fermi_level_per_eV_per_atom": 0.73, "unenhanced_sommerfeld_coefficient_mJ_per_K2_per_mol_of_atoms": 1.73, "density_g_per_cm3": 7.34, "volume_Å3_per_atom": 21.36, "magnetic_order": "none", "formation_energy_with_spin_orbit_eV_per_atom": -0.653, "band_gap_with_spin_orbit_eV": 0.0, "states_at_fermi_level_with_spin_orbit_per_eV_per_atom": 0.73, "dimensions_of_bonding": 3, "is_polar": false, "nearest_neighbours_Å": {"Zr–Ni": 2.62, "Zr–Sb": 3.0}, "neighbours": {"Zr1": "4 Sb at 3.00 Å, 1 Ni at 3.13 Å and 8 Zr (4 at 3.29, 2 at 3.33 and 2 at 3.68 Å)", "Zr2": "2 Ni at 2.62 Å (89° apart), 2 Sb at 3.02 Å and 10 Zr at 3.23 to 3.68 Å", "Ni": "9 Zr (6 at 2.62 and 3 at 3.13 Å)", "Sb": "9 Zr (6 at 3.00 and 3 at 3.02 Å)"}, "shortest_distances_of_other_pairs_Å": {"Ni–Ni": 3.68, "Sb–Sb": 3.68}, "lowest_mixture_of_other_formulas": [{"formula": "Zr3Sb", "space_group": "I-4", "share_of_atoms": 0.444, "formation_energy_eV_per_atom": -0.577, "structure_is_from": "the Materials Project"}, {"formula": "Zr2Sb", "space_group": "I4/mmm", "share_of_atoms": 0.333, "formation_energy_eV_per_atom": -0.745, "structure_is_from": "the Materials Project"}, {"formula": "ZrNi", "space_group": "Cmcm", "share_of_atoms": 0.222, "formation_energy_eV_per_atom": -0.456, "structure_is_from": "the Materials Project"}], "energy_above_that_mixture_meV_per_atom": -46}, "structure": {"cell": {"a": 7.768, "c": 3.679}, "sites": [["Zr", "3f", 0.4032, 0, 0], ["Zr", "3g", 0.7603, 0, 0.5], ["Ni", "1a", 0, 0, 0], ["Sb", "2d", "1/3", "2/3", 0.5]], "relaxed_in": "r²SCAN", "before_relaxation": {"source": "a calculated one from the Materials Project", "space_group": "P-62m", "cell": {"a": 7.784, "c": 3.668}, "sites": [["Zr", "3f", 0.4025, 0, 0], ["Zr", "3g", 0.7603, 0, 0.5], ["Ni", "1a", 0, 0, 0], ["Sb", "2d", "1/3", "2/3", 0.5]]}}, "notes_on_the_results": {"notes": ["No lower state came from starting with parallel or opposed spins."]}, "run_times": {"relaxation_and_ground_state": ["The learned potential PET-OMat, first guess at the structure, which DFT may not use (9 atoms): 8 s on 4 vCPUs (AMD EPYC).", "r²SCAN single point, 10 runs (9 atoms): from 13 s (250 k-points, light settings) to 42 s (250 k-points, spin-polarised, light settings) on 4 vCPUs (AMD EPYC), summing to 4.6 min.", "r²SCAN single point, 2 runs (18 atoms, spin-polarised, light settings): 19 s (5×5×5 k-mesh) and 44 s (180 k-points) on 16 vCPUs (AMD EPYC).", "r²SCAN relaxation (9 atoms, 250 k-points, 6 steps): 31 s on 4 vCPUs (AMD EPYC).", "r²SCAN single point with band energies (9 atoms, 275 k-points, bands at 132 k-points): 11 s on 16 vCPUs (AMD EPYC).", "r²SCAN single point with density of states (9 atoms, 128 k-points, 1,024-point k-mesh for the density of states): 32 s on 4 vCPUs (AMD EPYC).", "r²SCAN+SOC single point with density of states (9 atoms, 128 k-points, 1,024-point k-mesh for the density of states): 33 s on 16 vCPUs (AMD EPYC).", "Together these used 52 vCPU-minutes."]}}